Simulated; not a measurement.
{"series": "Wet etching of Si(OH)₃–SiH₃, with 4 further water molecules", "what_changes": "the etchant", "about": "These values are gathered from the members' own records, and the series may have further members that aren't given here. A pair of members is compared in the methods that have both. The methods disagree on it if two put it in opposite orders, each by more than any stated margin, and it's otherwise too close to tell if one is within that margin. Signs are counted likewise. A percentage is null where the mean size is within the margin. Agreement between methods doesn't show that they're right.", "quantities": [{"quantity": "the free-energy barrier at 25 °C, in kJ/mol, as the largest rise from the separate reactants, their complex or an intermediate", "methods_and_checks": ["Each cluster is a free molecule, whose name gives the bond that breaks after a dash, or as atoms 1 and 2 of its SMILES, and one step's rate isn't a film's etch rate. The functionals' values are def2-TZVPD single points by PySCF 2.15.1, in SMD water unless another continuum is named, on B3LYP-D4's structures, which a learned potential proposed, and with B3LYP-D4's vibrations. Any CCSD(T) is Psi4 1.11's DLPNO, with MP2's correction to the basis limit and ωB97M-V's solvation. The separate reactants are the cluster alone, and the etchant with its waters, each at 1 mol/L but for water, which is pure. Every method's barrier is along the path whose top is the lowest found by ωB97M-V, though it may start from a minimum beside that path, and every method's highest free energy is on that same path, which needn't be the lowest by the other methods. These calculations missed their check against measurements. ωB97M-V's barriers are 13 kJ/mol (17%) off on average for molecules in water, and order 49 of 53 clearly different pairs rightly, but its differences are about as far off as the measured ones are large. Against films' etch rates it's 27 kJ/mol (30%) off for Si, Ge and their compounds, and 44 (54%) too low for metals' oxides. It orders only 24 of 35 clear pairs of films rightly, and wrongly makes nitride faster than silica in dilute HF, and Ge slower than Si in H₂O₂.", {"for": ["OH⁻"], "about": "Water's own path also runs in such a bath, so a barrier above water's doesn't mean that this etchant slows the step."}, {"for": ["H₂O₂, as an oxidant", "HO₂⁻, as an oxidant"], "about": "In our oxidations by peroxides, ωB97M-V is on average 14 kJ/mol (about 12% of the barrier) above CCSD(T) at 100 highest saddles whose O–O is over 1.7 Å, by up to 49, but on average level with it at 292 shorter ones. So a barrier with a long O–O is probably too high, and its choice between two mechanisms with unlike O–O lengths is unreliable."}, {"for": ["H₂O₂, as an oxidant", "HO₂⁻, as an oxidant"], "about": "The products' complex is the lowest oxidised form that was found, which may lie further steps beyond the last saddle."}], "members": [{"member": "water", "note": "Associative.", "ωB97M-V": 92.8, "PBE0-D3(BJ)": 88.6, "r²SCAN-D4": 84.2, "LC-ωPBE-D3(BJ)": 106.7, "CCSD(T)": 106.3, "ωB97M-V in C-PCM": 98.0}, {"member": "OH⁻", "note": "Associative.", "ωB97M-V": 52.4, "PBE0-D3(BJ)": 59.1, "r²SCAN-D4": 55.6, "LC-ωPBE-D3(BJ)": 57.2, "CCSD(T)": 59.1, "ωB97M-V in C-PCM": 53.1}, {"member": "HF", "note": "Associative.", "ωB97M-V": 66.0, "PBE0-D3(BJ)": 67.4, "r²SCAN-D4": 63.6, "LC-ωPBE-D3(BJ)": 86.3, "CCSD(T)": 76.7, "ωB97M-V in C-PCM": 73.4}, {"member": "F⁻", "note": "Associative.", "ωB97M-V": 58.5, "PBE0-D3(BJ)": 61.6, "r²SCAN-D4": 56.2, "LC-ωPBE-D3(BJ)": 83.8, "CCSD(T)": 68.6, "ωB97M-V in C-PCM": 46.8}, {"member": "HF₂⁻", "note": "Associative.", "ωB97M-V": 57.8, "PBE0-D3(BJ)": 57.0, "r²SCAN-D4": 52.4, "LC-ωPBE-D3(BJ)": 81.3, "ωB97M-V in C-PCM": 48.8}, {"member": "H₂O₂, as an oxidant", "note": "Oxidation in several steps.", "ωB97M-V": 95.8, "PBE0-D3(BJ)": 80.1, "r²SCAN-D4": 53.8, "LC-ωPBE-D3(BJ)": 113.7, "ωB97M-V in C-PCM": 98.3}, {"member": "HO₂⁻, as an oxidant", "note": "Oxidation in several steps.", "ωB97M-V": 45.1, "PBE0-D3(BJ)": 47.1, "r²SCAN-D4": 41.2, "LC-ωPBE-D3(BJ)": 75.6, "ωB97M-V in C-PCM": 45.6}], "agreement": {"margin": 4.0, "all methods": {"on_each_member's_sign": {"agree": 7, "disagree": 0}, "on_each_pair's_order": {"agree": 9, "disagree": 5, "too_close_to_tell": 7}}, "PBE0-D3(BJ) against ωB97M-V": {"on_each_member's_sign": {"agree": 7, "disagree": 0}, "on_each_pair's_order": {"agree": 17, "disagree": 0, "too_close_to_tell": 4}, "mean_difference": -1.07, "mean_absolute_difference_as_percent_of_the_mean_size": 7.2, "mean_absolute_difference_in_changes_between_members_as_percent_of_their_mean_size": 35.1}, "r²SCAN-D4 against ωB97M-V": {"on_each_member's_sign": {"agree": 7, "disagree": 0}, "on_each_pair's_order": {"agree": 13, "disagree": 1, "too_close_to_tell": 7}, "mean_difference": -8.77, "mean_absolute_difference_as_percent_of_the_mean_size": 14.5, "mean_absolute_difference_in_changes_between_members_as_percent_of_their_mean_size": 62.7}, "LC-ωPBE-D3(BJ) against ωB97M-V": {"on_each_member's_sign": {"agree": 7, "disagree": 0}, "on_each_pair's_order": {"agree": 17, "disagree": 1, "too_close_to_tell": 3}, "mean_difference": 19.5, "mean_absolute_difference_as_percent_of_the_mean_size": 29.1, "mean_absolute_difference_in_changes_between_members_as_percent_of_their_mean_size": 43.8}, "ωB97M-V in C-PCM against ωB97M-V": {"on_each_member's_sign": {"agree": 7, "disagree": 0}, "on_each_pair's_order": {"agree": 15, "disagree": 2, "too_close_to_tell": 4}, "mean_difference": -0.629, "mean_absolute_difference_as_percent_of_the_mean_size": 7.9, "mean_absolute_difference_in_changes_between_members_as_percent_of_their_mean_size": 36.4}, "CCSD(T) against ωB97M-V": {"on_each_member's_sign": {"agree": 4, "disagree": 0}, "on_each_pair's_order": {"agree": 6, "disagree": 0}, "mean_difference": 10.2, "mean_absolute_difference_as_percent_of_the_mean_size": 15.2, "mean_absolute_difference_in_changes_between_members_as_percent_of_their_mean_size": 16.3}}}, {"quantity": "the path's highest free energy above the separate reactants at 25 °C, in kJ/mol", "methods_and_checks": ["Each cluster is a free molecule, whose name gives the bond that breaks after a dash, or as atoms 1 and 2 of its SMILES, and one step's rate isn't a film's etch rate. The functionals' values are def2-TZVPD single points by PySCF 2.15.1, in SMD water unless another continuum is named, on B3LYP-D4's structures, which a learned potential proposed, and with B3LYP-D4's vibrations. Any CCSD(T) is Psi4 1.11's DLPNO, with MP2's correction to the basis limit and ωB97M-V's solvation. The separate reactants are the cluster alone, and the etchant with its waters, each at 1 mol/L but for water, which is pure. Every method's barrier is along the path whose top is the lowest found by ωB97M-V, though it may start from a minimum beside that path, and every method's highest free energy is on that same path, which needn't be the lowest by the other methods. These calculations missed their check against measurements. ωB97M-V's barriers are 13 kJ/mol (17%) off on average for molecules in water, and order 49 of 53 clearly different pairs rightly, but its differences are about as far off as the measured ones are large. Against films' etch rates it's 27 kJ/mol (30%) off for Si, Ge and their compounds, and 44 (54%) too low for metals' oxides. It orders only 24 of 35 clear pairs of films rightly, and wrongly makes nitride faster than silica in dilute HF, and Ge slower than Si in H₂O₂.", {"for": ["OH⁻"], "about": "Water's own path also runs in such a bath, so a barrier above water's doesn't mean that this etchant slows the step."}, {"for": ["H₂O₂, as an oxidant", "HO₂⁻, as an oxidant"], "about": "In our oxidations by peroxides, ωB97M-V is on average 14 kJ/mol (about 12% of the barrier) above CCSD(T) at 100 highest saddles whose O–O is over 1.7 Å, by up to 49, but on average level with it at 292 shorter ones. So a barrier with a long O–O is probably too high, and its choice between two mechanisms with unlike O–O lengths is unreliable."}, {"for": ["H₂O₂, as an oxidant", "HO₂⁻, as an oxidant"], "about": "The products' complex is the lowest oxidised form that was found, which may lie further steps beyond the last saddle."}], "members": [{"member": "water", "ωB97M-V": 92.8, "PBE0-D3(BJ)": 88.6, "r²SCAN-D4": 84.2, "LC-ωPBE-D3(BJ)": 106.7, "CCSD(T)": 106.3, "ωB97M-V in C-PCM": 98.0}, {"member": "OH⁻", "ωB97M-V": 36.6, "PBE0-D3(BJ)": 37.4, "r²SCAN-D4": 33.2, "LC-ωPBE-D3(BJ)": 44.3, "CCSD(T)": 44.6, "ωB97M-V in C-PCM": 28.7}, {"member": "HF", "ωB97M-V": 66.0, "PBE0-D3(BJ)": 67.4, "r²SCAN-D4": 63.6, "LC-ωPBE-D3(BJ)": 86.3, "CCSD(T)": 76.7, "ωB97M-V in C-PCM": 73.4}, {"member": "F⁻", "ωB97M-V": 58.5, "PBE0-D3(BJ)": 61.6, "r²SCAN-D4": 56.2, "LC-ωPBE-D3(BJ)": 83.8, "CCSD(T)": 68.6, "ωB97M-V in C-PCM": 46.8}, {"member": "HF₂⁻", "ωB97M-V": 57.8, "PBE0-D3(BJ)": 57.0, "r²SCAN-D4": 52.4, "LC-ωPBE-D3(BJ)": 81.3, "ωB97M-V in C-PCM": 48.8}, {"member": "H₂O₂, as an oxidant", "ωB97M-V": 95.8, "PBE0-D3(BJ)": 80.1, "r²SCAN-D4": 53.8, "LC-ωPBE-D3(BJ)": 113.7, "ωB97M-V in C-PCM": 98.3}, {"member": "HO₂⁻, as an oxidant", "ωB97M-V": 45.1, "PBE0-D3(BJ)": 41.7, "r²SCAN-D4": 34.6, "LC-ωPBE-D3(BJ)": 75.6, "ωB97M-V in C-PCM": 36.0}], "agreement": {"margin": 4.0, "all methods": {"on_each_member's_sign": {"agree": 7, "disagree": 0}, "on_each_pair's_order": {"agree": 14, "disagree": 2, "too_close_to_tell": 5}}, "PBE0-D3(BJ) against ωB97M-V": {"on_each_member's_sign": {"agree": 7, "disagree": 0}, "on_each_pair's_order": {"agree": 19, "disagree": 0, "too_close_to_tell": 2}, "mean_difference": -2.69, "mean_absolute_difference_as_percent_of_the_mean_size": 6.5, "mean_absolute_difference_in_changes_between_members_as_percent_of_their_mean_size": 25.5}, "r²SCAN-D4 against ωB97M-V": {"on_each_member's_sign": {"agree": 7, "disagree": 0}, "on_each_pair's_order": {"agree": 15, "disagree": 1, "too_close_to_tell": 5}, "mean_difference": -10.7, "mean_absolute_difference_as_percent_of_the_mean_size": 16.5, "mean_absolute_difference_in_changes_between_members_as_percent_of_their_mean_size": 50.0}, "LC-ωPBE-D3(BJ) against ωB97M-V": {"on_each_member's_sign": {"agree": 7, "disagree": 0}, "on_each_pair's_order": {"agree": 18, "disagree": 0, "too_close_to_tell": 3}, "mean_difference": 19.9, "mean_absolute_difference_as_percent_of_the_mean_size": 30.7, "mean_absolute_difference_in_changes_between_members_as_percent_of_their_mean_size": 34.4}, "ωB97M-V in C-PCM against ωB97M-V": {"on_each_member's_sign": {"agree": 7, "disagree": 0}, "on_each_pair's_order": {"agree": 19, "disagree": 0, "too_close_to_tell": 2}, "mean_difference": -3.23, "mean_absolute_difference_as_percent_of_the_mean_size": 11.7, "mean_absolute_difference_in_changes_between_members_as_percent_of_their_mean_size": 34.6}, "CCSD(T) against ωB97M-V": {"on_each_member's_sign": {"agree": 4, "disagree": 0}, "on_each_pair's_order": {"agree": 6, "disagree": 0}, "mean_difference": 10.6, "mean_absolute_difference_as_percent_of_the_mean_size": 16.7, "mean_absolute_difference_in_changes_between_members_as_percent_of_their_mean_size": 9.7}}}, {"quantity": "the free energy of the whole reaction with the neutral reagent, between separate molecules with no explicit water at 25 °C, in kJ/mol", "methods_and_checks": ["Each cluster is a free molecule, whose name gives the bond that breaks after a dash, or as atoms 1 and 2 of its SMILES, and one step's rate isn't a film's etch rate. The functionals' values are def2-TZVPD single points by PySCF 2.15.1, in SMD water unless another continuum is named, on B3LYP-D4's structures, which a learned potential proposed, and with B3LYP-D4's vibrations. Any CCSD(T) is Psi4 1.11's DLPNO, with MP2's correction to the basis limit and ωB97M-V's solvation. The separate reactants are the cluster alone, and the etchant with its waters, each at 1 mol/L but for water, which is pure.", "Against eight measured equilibria, ωB97M-V's net reactions are 28 kJ/mol (109%) too favourable for the four in which HF replaces a borate's OH, and 6 (47%) off on average for the rest.", {"for": ["HF"], "about": "Against the NBS tables (Wagman et al., J. Phys. Chem. Ref. Data 11, Suppl. 2, 1982), ωB97M-V in SMD hydrates a lone HF 14 kJ/mol (43%) too weakly, and a water 4 kJ/mol (16%) too strongly, which by itself makes the side with HF too high."}], "members": [{"member": "water", "ωB97M-V": -129.6, "PBE0-D3(BJ)": -109.9, "r²SCAN-D4": -124.5, "LC-ωPBE-D3(BJ)": -115.9, "CCSD(T)": -125.7, "ωB97M-V in C-PCM": -133.7}, {"member": "HF", "ωB97M-V": -163.8, "PBE0-D3(BJ)": -142.8, "r²SCAN-D4": -160.7, "LC-ωPBE-D3(BJ)": -148.9, "CCSD(T)": -160.9, "ωB97M-V in C-PCM": -165.5}, {"member": "H₂O₂, as an oxidant", "ωB97M-V": -546.9, "PBE0-D3(BJ)": -521.1, "r²SCAN-D4": -536.5, "LC-ωPBE-D3(BJ)": -535.5, "CCSD(T)": -557.8, "ωB97M-V in C-PCM": -549.1}], "agreement": {"margin": 4.0, "all methods": {"on_each_member's_sign": {"agree": 3, "disagree": 0}, "on_each_pair's_order": {"agree": 3, "disagree": 0}}, "PBE0-D3(BJ) against ωB97M-V": {"on_each_member's_sign": {"agree": 3, "disagree": 0}, "on_each_pair's_order": {"agree": 3, "disagree": 0}, "mean_difference": 22.2, "mean_absolute_difference_as_percent_of_the_mean_size": 7.9, "mean_absolute_difference_in_changes_between_members_as_percent_of_their_mean_size": 1.5}, "r²SCAN-D4 against ωB97M-V": {"on_each_member's_sign": {"agree": 3, "disagree": 0}, "on_each_pair's_order": {"agree": 3, "disagree": 0}, "mean_difference": 6.2, "mean_absolute_difference_as_percent_of_the_mean_size": 2.2, "mean_absolute_difference_in_changes_between_members_as_percent_of_their_mean_size": 1.7}, "LC-ωPBE-D3(BJ) against ωB97M-V": {"on_each_member's_sign": {"agree": 3, "disagree": 0}, "on_each_pair's_order": {"agree": 3, "disagree": 0}, "mean_difference": 13.3, "mean_absolute_difference_as_percent_of_the_mean_size": 4.8, "mean_absolute_difference_in_changes_between_members_as_percent_of_their_mean_size": 0.8}, "CCSD(T) against ωB97M-V": {"on_each_member's_sign": {"agree": 3, "disagree": 0}, "on_each_pair's_order": {"agree": 3, "disagree": 0}, "mean_difference": -1.37, "mean_absolute_difference_as_percent_of_the_mean_size": 2.1, "mean_absolute_difference_in_changes_between_members_as_percent_of_their_mean_size": 3.5}, "ωB97M-V in C-PCM against ωB97M-V": {"on_each_member's_sign": {"agree": 3, "disagree": 0}, "on_each_pair's_order": {"agree": 3, "disagree": 0}, "mean_difference": -2.67, "mean_absolute_difference_as_percent_of_the_mean_size": 1.0, "mean_absolute_difference_in_changes_between_members_as_percent_of_their_mean_size": 0.6}}}]}